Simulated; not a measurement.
{"property": "binding of a point defect to a dislocation", "host": "GaAs", "host_structure": "zinc-blende", "dislocation": "90° Shockley partial", "burgers_vector": "1/6⟨112⟩, 2.31 Å long", "line": "⟨110⟩", "glide_plane": "{111}", "core": "As core", "form": "glide set, with the double-period reconstruction", "defect": "interstitial Li", "series": ["Interstitials at the 90° Shockley partial (As core; double period) in GaAs, by defect", "Interstitial Li at the dislocations of GaAs, by dislocation"], "definition": "The defect's energy in the perfect crystal less that at its best place found at the core, each over the same cell without it, so that a positive value means attraction. The defect is defined by the atoms added and removed, and may take any shape. The main value has the Fermi level at the middle of each method's own gap, and on each side the charge that HSE06 makes stable there, among those found. The cores' own bands keep their filling.", "cell": "A periodic cell of 576 atoms, 16.0 Å long along the line, has two straight dislocations of opposite sign, joined by a ribbon of intrinsic stacking fault. Each lies 20 Å from the nearest other, and the cell was strained to cancel its mean stress, except along the line. The two cores are chemically unlike, and can carry opposite charges, which shifts each one's electrostatic potential. One dislocation takes the defect.", "method": "Plane-wave PAW DFT in our DFT code, at 0 K, with no vibrations or spin–orbit coupling. Every run has a cutoff of 330 eV (the middle of its fade, and below the program's default for many elements), with our DFT code's larger frozen core for As, and Gaussian smearing of 0.01 eV. r²SCAN relaxed the structures, at its own lattice. The values in HSE06 and a dielectric-dependent r²SCAN hybrid (8.6% exact exchange, which is 1/ε∞ in r²SCAN) are single points on those. Each supercell's energy follows our DFT code's search for lower electronic states, magnetic ones included. The reference is a perfect supercell of 576 atoms with the same length along the line. Forces are under 0.02 eV/Å, at the k-point (¼, ¼, ¼). Charged cells have Kumagai and Oba's correction, with r²SCAN's static permittivity (a mean of 13.7), and the two cells are aligned by the potential at the atoms farthest from the cores. A charge counts only where our own test finds its carriers bound to the defect, and not spread through the cell or along a core. A carrier that only a hybrid's own relaxation would trap is missed.", "search": "At the core the learned potential PET-MAD made 96 relaxations, from unlike hollows and other places and from random leaps. At each charge of the main search another learned potential relaxed 76 starts. In 184 more in all, the interstitial had changed places with a near atom. DFT relaxed 43 structures: the lowest of those, and at other charges its own lowest and some with a bond opened, and some for their likeness to the crystal's best, and some from forms that were found for like defects or in other cells. The perfect crystal was searched likewise, with 6 in DFT.", "known_errors": "This kind of calculation missed its small check against measurements. In Si, r²SCAN binds neutral O 44% and neutral B 90% more strongly than measured, and neutral Au 53% more weakly, though measurements average over sites. A weaker check of sites, mostly against images of nitride alloys, passed with 9 of 10: in eight cases in GaN, AlN and diamond (four from one experiment) r²SCAN puts the solute on the observed side of the core, as its size alone would, and in GaN it picks the dislocation that gathers more Al, but not the one that gathers more Mg. Binding energies in other hosts, and the charge levels, are unchecked. In 15 repeats, a cell with 1.8 times the atoms changed r²SCAN's binding by 0.025 eV (3%) on average, and by up to 0.08 eV (20%) for a charged dopant in GaAs. In 5, a longer line changed it by 0.016 eV (1%) on average. In 29 random cases, two searches from different seeds, one twice as wide and neither with exchanges of atoms, gave main values within 0.05 eV in 25. For a vacancy and an interstitial in SiC they differed by 0.6 and 0.7 eV (19 and 66%). In 6 cases the energy at some charge differed by over 0.1 eV, so the other charges and the levels are less sure. On 67 bindings in 14 semiconductors, r²SCAN in VASP differed by 0.024 eV (2%) on average, and at most by 0.18 eV (43%), for Cu in InP. That leaves out five in which VASP ended in another spin state, and those in which it gave no value. In 58 tests of r²SCAN, PBEsol and RPBE on small cells, these settings gave forces within 0.5% of those at 600 eV with the default cores.", "doubts": ["A charged defect's binding here includes the electrostatic potential of a charged line, which depends on the distance to the other core, and in a real crystal on its screening.", "Some of these results are doubtful; see the notes after them."], "charge": {"at_the_core": -1, "in_the_perfect_crystal": 1}, "binding_energy_eV": {"r²SCAN": 0.65, "HSE06": 0.54, "dielectric-dependent r²SCAN hybrid": 0.69}, "agreement": "All find attraction. They span 0.15 eV, or 24% of their mean size.", "by_charge": {"+3": {"r²SCAN at the core": "leaves holes in a band", "r²SCAN in the perfect crystal": "leaves holes in a band"}, "+1": {"r²SCAN at the core": "5 As + 5 Ga at 2.59–3.22 Å, 0.0 μB", "r²SCAN in the perfect crystal": "4 As + 6 Ga at 2.50–2.90 Å, 0.0 μB", "binding_eV": {"r²SCAN": -0.05, "HSE06": -0.09}}, "0": {"r²SCAN at the core": "4 As + 3 Ga at 2.48–3.03 Å, 1.0 μB, and metastable, as freeing carriers to a band gains 0.19 eV", "r²SCAN in the perfect crystal": "leaves electrons in a band"}, "−1": {"r²SCAN at the core": "4 As + 3 Ga at 2.39–2.95 Å, 0.0 μB", "r²SCAN in the perfect crystal": "leaves electrons in a band"}, "−2": {"r²SCAN at the core": "4 As + 3 Ga at 2.40–2.87 Å, 1.0 μB", "r²SCAN in the perfect crystal": "not calculated"}, "−3": {"r²SCAN at the core": "4 As + 3 Ga at 2.41–2.94 Å, 0.0 μB", "r²SCAN in the perfect crystal": "not calculated"}}, "charge_levels": {"about": "Transitions between the charges that count, in eV above the perfect crystal's valence edge, so with no shallow, hydrogen-like ones. HSE06 has only the charges that r²SCAN makes stable, or nearly so, in or near its gap, at the core or in the crystal. The core's are given only within the window in which the clean core stays neutral, as judged by the clean array's bands and by opening a bond to trap two carriers. Here it's narrowed by a deeper trap, which separate runs found by relaxing a guest's charged form without the guest.", "r²SCAN": {"crystal's_gap": 0.96, "in_the_perfect_crystal": "none found", "window": [0.2, 0.51], "at_the_core": {"−1/−3": 0.48}, "binding_eV_with_the_Fermi_level_at_the_window's_ends": [0.1, 0.78]}, "HSE06": {"crystal's_gap": 1.36, "in_the_perfect_crystal": "none found", "window": [0.25, 0.78], "at_the_core": {"+1/−1": 0.37, "−1/−3": 0.73}, "binding_eV_with_the_Fermi_level_at_the_window's_ends": [-0.09, 0.84]}}, "by_place": {"about": "r²SCAN's binding at each unlike place that it relaxed, with the charge +1 there and in the perfect crystal. It leaves out 1 where the defect didn't hold that charge or the other dislocation changed, which may be lower.", "columns": ["x from the core's middle (Å)", "y", "the clean site's volume (% over the crystal's)", "nearest atoms", "binding (eV)"], "rows": [[-2.1, 1.9, 5.0, "5 As + 5 Ga at 2.59–3.22 Å", -0.05], [-3.3, 5.4, 2.3, "4 As + 6 Ga at 2.50–2.96 Å", -0.1], [-5.8, 2.1, 2.4, "4 As + 6 Ga at 2.49–3.00 Å", -0.11], [1.5, 1.6, 4.8, "5 As + 6 Ga at 2.65–3.29 Å", -0.15], [-1.0, -4.6, -3.4, "4 As + 6 Ga at 2.45–2.99 Å", -0.2], [-1.0, -4.6, -3.5, "4 As + 5 Ga at 2.44–2.89 Å", -0.24]]}, "structures_in_r²SCAN": {"about": "Of the main states. Atoms are given in Å from the guest, with z along the line, and at the core y normal to {111}. The crystal's nearest neighbours are 2.45 Å apart. An interstitial's clean site is the six nearest atoms of the clean cell. A Löwdin charge depends on its basis, and suits only a comparison of the two places.", "clean_core": {"period_ang": 8.02, "in_8.02_ang_of_line": {"rings_of_3_4_5_or_7_atoms": {"5": 4, "7": 8}, "atoms_without_their_four_usual_neighbours": {"As bonded to 1 As and 3 Ga": 4}}, "shortest_and_longest_bonds_ang": {"Ga–As": [2.39, 2.58], "As–As": [2.51, 2.51]}, "least_and_greatest_bond_angle_deg": [94, 133]}, "at_the_core": {"ang_from_the_core's_middle": 2.3, "side": "away from the extra half-plane (stretched)", "clean_site's_Voronoi_volume_percent_over_the_crystal's": 4.3, "electron's_potential_energy_at_the_clean_site_over_the_far_atoms'_eV": -0.48, "nearest_atoms": "4 As + 3 Ga at 2.39–2.95 Å", "host_atoms_that_moved_over_0.3_bonds": 4, "Lowdin_charge_e": 0.73, "moment_added_to_the_cell_muB": 0.0, "charge_correction_eV": 0.05, "atoms": ["Li 0.00 0.00 0.00", "As -1.37 -1.80 -0.79", "As 1.37 -1.74 1.04", "As 1.88 1.55 -0.94", "As -1.84 1.53 1.16", "Ga 0.69 2.40 1.15", "Ga 2.56 -0.93 -0.95", "Ga -2.52 -0.94 1.21", "Ga 0.50 2.35 -2.89", "Ga -2.48 -0.87 -2.69", "As -1.93 1.57 -2.83", "Ga 2.50 -0.84 2.95", "Ga -3.06 2.44 -0.83", "As 1.95 1.60 3.12"]}, "in_the_perfect_crystal": {"nearest_atoms": "4 As + 6 Ga at 2.50–2.90 Å", "host_atoms_that_moved_over_0.3_bonds": 0, "Lowdin_charge_e": 0.76, "moment_added_to_the_cell_muB": 0.0, "charge_correction_eV": 0.06, "atoms": ["Li 0.00 0.00 0.00", "As 0.00 -2.50 0.00", "As -1.18 0.84 -2.04", "As 2.36 0.84 0.00", "As -1.18 0.84 2.04", "Ga 2.36 -1.67 0.00", "Ga -1.18 -1.67 -2.04", "Ga 1.18 1.67 -2.04", "Ga -1.18 -1.67 2.04", "Ga 1.18 1.67 2.05", "Ga -2.36 1.67 0.00"]}}, "notes_on_the_results": {"doubts": ["Atoms over two bonds from the defect moved by up to 1.3 Å, so the core has shifted or been rebuilt, and the value holds for one defect in each 16 Å of line."]}, "run_times": ["r²SCAN relaxation of the host alone in the dipole's cell, with a search for lower electronic states, in our DFT code (576 atoms): 49 s on one H100.", "a search of a defect's sites and shapes, with the learned potential PET-MAD, 2 runs (576 atoms): 350 to 385 s each on 16 vCPUs (AMD EPYC).", "r²SCAN relaxation of the defect in the dipole's cell, with a search for lower electronic states, in our DFT code, 43 runs (577 atoms): 47 to 150 s each on one H100.", "relaxations with a learned potential, and not DFT, 14 runs (577 atoms): 4 to 24 s each on one shared H100.", "r²SCAN relaxation of the host after the guest has left, in the dipole's cell, with a search for lower electronic states, in our DFT code, 6 runs (576 atoms): 58 to 128 s each on one H100.", "HSE06 single point of the defect in the dipole's cell, with a search for lower electronic states, in our DFT code, 4 runs (577 atoms): 100 to 104 s each on one H100.", "HSE06 single point of the host alone in the dipole's cell, with a search for lower electronic states, in our DFT code (576 atoms): 87 s on one H200.", "r²SCAN relaxation of carriers that the clean core traps, in the dipole's cell, with a search for lower electronic states, in our DFT code, 2 runs (576 atoms): 57 to 72 s each on one H200.", "HSE06 single point of carriers that the clean core traps, in the dipole's cell, with a search for lower electronic states, in our DFT code (576 atoms): 92 s on one H200.", "dielectric-dependent r²SCAN hybrid single point of the defect in the dipole's cell, with a search for lower electronic states, in our DFT code (577 atoms): 125 s on one H100.", "dielectric-dependent r²SCAN hybrid single point of the host alone in the dipole's cell, with a search for lower electronic states, in our DFT code (576 atoms): 120 s on one H200.", "r²SCAN relaxation of the host alone in the perfect supercell, with a search for lower electronic states, in our DFT code (576 atoms): 41 s on one H100.", "r²SCAN relaxation of the defect in the perfect supercell, with a search for lower electronic states, in our DFT code, 6 runs (577 atoms): 44 to 96 s each on one H100.", "HSE06 single point of the defect in the perfect supercell, with a search for lower electronic states, in our DFT code (577 atoms): 100 s on one H100.", "HSE06 single point of the host alone in the perfect supercell, with a search for lower electronic states, in our DFT code (576 atoms): 87 s on one H200.", "dielectric-dependent r²SCAN hybrid single point of the defect in the perfect supercell, with a search for lower electronic states, in our DFT code (577 atoms): 126 s on one H100.", "dielectric-dependent r²SCAN hybrid single point of the host alone in the perfect supercell, with a search for lower electronic states, in our DFT code (576 atoms): 114 s on one H200."]}